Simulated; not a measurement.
{"formula": "TlPaBr6", "space_group": "R-3", "property": "electric field gradients and quadrupole couplings", "method": {"name": "r²SCAN+rVV10", "program": "dft", "known_error": "In our tests on 74 crystals, 83 quadrupole couplings of various elements lay typically 10% from the measured ones, and within 25% four times in five, though small ones can be far off."}, "notes": ["The gradients are for atoms at rest. Vzz is the tensor's principal value of largest size. A coupling is the size of eQVzz/h, for the isotope's tabulated quadrupole moment Q (Stone, IAEA, INDC(NDS)-0833, 2021). The gradients are calculated with harder PAW data than usual, which can change the gradients at elements other than Pa by about a tenth.", "Spin–orbit coupling is left out, which can move the gradients at and beside Tl and Pa. In our tests it moved some heavy elements' by next to nothing, and Bi's in Bi₂Se₃ by over half.", "The remaining notes are on the crystal's structure and ground state.", "Few compounds of Pa have been made, so a missing competing phase is likelier than usual.", "Where empty 5f levels set the gap, that in r²SCAN+rVV10 can be far narrower than a hybrid functional's, and we haven't tested it against measurement.", "With spin–orbit coupling a gap in r²SCAN+rVV10 is usually too narrow, so it needn't be nearer the real one than the gap without."], "values": {"sites": {"Tl": {"Vzz_1e21_V_per_m2": 1.75, "asymmetry": 0.0}, "Pa": {"Vzz_1e21_V_per_m2": 0.82, "asymmetry": 0.0, "Vzz_axis": "along c"}, "Br": {"Vzz_1e21_V_per_m2": 9.51, "asymmetry": 0.45, "isotope": "79Br", "quadrupole_coupling_size_MHz": 71.0, "highest_NQR_line_MHz": 36.7}}}, "structure": {"cell": {"a": 7.151, "c": 19.772}, "sites": [["Tl", "3a", 0, 0, 0], ["Pa", "3b", 0, 0, 0.5], ["Br", "18f", -0.0015, 0.3867, 0.0885]], "relaxed_in": "r²SCAN+rVV10", "starting_structure": "a calculated one from the Alexandria database"}, "ground_state": {"method": "r²SCAN+rVV10", "program": "dft", "energy_above_hull_meV_per_atom": 0, "magnetic_order": "none"}, "run_times": {"this_property": ["r²SCAN+rVV10 single point with electric field gradients (8 atoms, 162 k-points, 800 eV cutoff): 5.5 min on 4 vCPUs (Intel Xeon)."]}}